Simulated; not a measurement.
{"formula": "Y2Ir2O7", "space_group": "Fd-3m", "property": "dilute substitutional solute", "of": {"solute": "Ag"}, "method": {"name": "r²SCAN supercell, relaxed in a fixed cell and corrected for its strain", "program": "dft", "known_error": "In pure non-magnetic metals, plain r²SCAN missed 22 measured heats of solution by 0.13 eV on average and up to 0.5, 32 changes of volume by 0.6 Å³ and up to 3.8, with transition metals' the worst, and 18 bindings with a vacancy by 0.07 eV and up to 0.2, and all three heats at saturation were 0.3 to 0.7 eV too high; no compound was checked; no magnet was checked in this functional."}, "notes": ["One atom of Ag took the place of one of Y or Ir or O in a ferromagnetic supercell of 88 atoms that repeats every 10.2 Å, and the atoms were relaxed in the fixed cell. Each of four unlike sites was calculated.", "An element's sites are numbered in the order in which the structure lists them.", "The values leave out spin–orbit coupling.", "The remaining notes are on the crystal's structure and ground state.", "Without a U, r²SCAN can turn an insulating oxide or halide with moments into a metal.", "The magnetic orders were compared without spin–orbit coupling, which is strong on Ir, and can change which is lowest.", "r²SCAN can give a metal moments that are too large, or that the real one lacks, and can choose the wrong order."], "caution": "The crystal's structure or ground state is in some doubt; see the notes after the results.", "structure": {"origin_choice": 2, "cell": {"a": 10.164}, "sites": [["Y", "16c", 0, 0, 0], ["Ir", "16d", 0.5, 0.5, 0.5], ["O", "8a", 0.125, 0.125, 0.125], ["O", "48f", 0.4128, 0.125, 0.125]], "relaxed_in": "r²SCAN", "starting_structure": "a calculated one from the Materials Project"}, "values": {"replaces": "Y", "heat_of_solution_from_its_element_eV": 0.38, "chemical_potential_of_the_replaced_atom_for_that_heat_from_its_element_eV": -8.17, "heat_of_solution_at_saturation_eV": 0.38, "change_of_volume_Å3_per_solute_atom": -0.3}, "ground_state": {"method": "r²SCAN", "program": "dft", "energy_above_hull_meV_per_atom": 0, "magnetic_order": "ferromagnetic"}, "notes_on_the_results": {"notes": ["Its heat of solution on Y is 0.38 eV, counted from fcc Ag (space group Fm-3m). That is for the growth of the host that favours the solute most, with a chemical potential, counted from the element at 0 K, of −8.17 eV for Y, in equilibrium with O₂ gas at 1000 K and 1 bar and solid IrO₂ from the Materials Project. The heat would be 1.84 eV on Ir, 5.58 eV on O2 and 8.10 eV on O1, in the growth that favours each. So those differences needn't be site preferences. The Ag prefers the site of Y to that of Ir by 1.60 eV where the host is grown poorest in Y, the site of Y to that of Ir by 1.32 eV where it is poorest in Ir, and the site of Y to that of Ir by 1.51 eV where it is poorest in O. None of the compounds of Ag that were calculated would form first in that growth, so the heat at saturation is the same. The higher the heat at saturation, the less dissolves.", "With the Ag on Y, relaxing moves the nearest atoms: 8 O by between 0.05 Å inwards and 0.23 Å outwards. The Ag stays on the site, and as nearest neighbours has 8 O at 2.15 to 2.67 Å. By the cell's stress and the host's bulk modulus, each atom of Ag would shrink the crystal by 0.3 Å³, or 2% of a mean atom's volume. The Ag has next to no moment. It changes the crystal's net moment by −4.59 μB.", "On Ir the Ag would change the volume by +3.6 Å³, has a moment of 0.19 μB against the host's, and has 6 O at 2.11 Å. On O2 it would change the volume by +14.1 Å³, ends 1.24 Å off the site, has next to no moment, and has 5 O at 2.35 to 2.49 Å, 2 Ir at 2.46 Å and 1 Y at 2.69 Å. On O1 it would change the volume by +14.9 Å³, ends 1.65 Å off the site, has next to no moment, and has 6 O at 2.37 to 2.46 Å and 3 Y at 2.64 Å.", "No site between the atoms was calculated. Each cell was relaxed again after the Ag had been pushed 0.3 Å off its place, so that no symmetry could hold it. That lowered the cell's energy by 0.32 eV for the lone Ag on O2 and 2.19 eV for the lone Ag on O1, and the results above are for those forms. A lower form may still have been missed. Zero-point motion and the entropy of vibrations are left out.", "The remaining notes are on the crystal's structure and ground state.", "The Ir ions lie on a symmetry axis and, by a rough count from the net moment, may have their d level partly filled, and no run started from a Jahn–Teller distortion that alternates from ion to ion. So r²SCAN could have missed a gap that needs such a distortion, or an order of the orbitals or charges.", "Spin–orbit coupling takes the ground state's density of states at the Fermi level from 0.25 to 0.39 per eV per atom.", "Spin–orbit coupling takes the ground state's largest spin moment from 0.50 to 0.26 μB."]}, "run_times": {"this_property": ["Choice of a supercell: 3 s on 16 vCPUs (AMD EPYC).", "r²SCAN single point (22 atoms, 8×8×8 k-mesh, spin-polarised): 10 s on 16 vCPUs (AMD EPYC).", "r²SCAN single point, 20 runs (spin-polarised): from 13 s (22 atoms, 8×8×8 k-mesh) to 13 min (88 atoms, 128 k-points) on 16 vCPUs (AMD EPYC), summing to 51 min.", "r²SCAN relaxation in a fixed cell, 14 runs (88 atoms, 3×3×3 k-mesh, spin-polarised): from 42 s (4 steps) to 9.6 min (14 steps) on 16 vCPUs (AMD EPYC), summing to 43 min.", "Together these used 25 vCPU-hours.", "Its runs, timed or not, include those on the perfect crystal, but not any shared ones behind its elements' energies and its competing phases."]}}